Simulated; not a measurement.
{"material": "amorphous SiO₂/largely crystalline HfO₂ with an oxide layer of 75% Al and 25% Zr", "family": "dipole layers between amorphous silica and largely crystalline hafnia", "design": {"dopant": "Al", "codopant": "Zr", "share": 25}, "added_cations_1e14_per_cm2": {"Al": 5.44, "Zr": 1.81}, "method": "Learned potentials made this structure. NEP89 quenched the two films, and PET-MAD relaxed them, and then, with every mass set to 25 u, melted the middle of the stack at 5000 K, held it at 3200 K for 4.5 ps, cooled it to 1400 K in 9 ps and then to 100 K, and relaxed it. r²SCAN at 500 eV (PAW, Γ point, dipole correction) then relaxed it for up to 12 steps, towards 0.12 eV/Å. Atoms tagged 0 stayed where the potentials put them, and those tagged 2 moved as one body. The undoped stacks' and crystalline oxides' values were calculated beforehand in the DFT code, with the same PAW files. A threshold shift is the vacuum step of a blank, which is the same stack with a layer of HfO₂, less this stack's.", "check_against_measurements": "This method missed its check: for six elements, differences between mean shifts were 0.32 V off, where 0.25 was allowed and predicting no change gives 0.44. That supports a large change's direction, and not its size. The other quantities are unchecked. Measured with Al alone, in other stacks: +40 mV for each 10¹⁴/cm² (Suarez-Segovia et al., IEEE Electron Device Letters), and +0.12 V for 0.56 nm of its oxide (Zheng et al., IEEE Transactions on Electron Devices, 2022). No measured shift was compared for Zr.", "limits": "There is no silicon channel, gate metal or fixed charge, and the layer was put at the interface by hand. The potentials have no explicit long-range electrostatics. PET-MAD's energies favour large dipoles more than r²SCAN's do, so it probably exaggerates differences between layers. The slab's free faces can set its gap. The melt's height is fixed by an assumed volume for each oxide, which the added thickness mostly repeats.", "note": "This is one small glass. Its step scatters from glass to glass by 0.6 to 1.2 V, depending on the layer, so only the mean of many is a prediction. A state's shares are as the DFT code divides it among the atoms, and another division would give other shares.", "zero_of_the_shifts": "The blank only adds HfO₂ to HfO₂, which should shift nothing, yet its vacuum step lies 0.26 ± 0.05 V from that of the stack with no layer, for an unknown cause. So the zero of these shifts is unsure by about that much, and those from the blank were mostly more negative than the measured ones.", "threshold_shift_of_all_cells_V": {"mean": 0.137, "standard_error": 0.077, "cells": 126, "mean_from_the_stack_with_no_layer": 0.397}, "r2SCAN": {"vacuum_step_hafnia_less_silica_eV": -2.716, "slab_gap_eV": 3.651, "highest_filled_state_shares": {"O": 0.96, "Si": 0.03, "Hf": 0.0, "Al": 0.01, "Zr": 0.0}, "lowest_empty_state_shares": {"O": 0.39, "Si": 0.0, "Hf": 0.6, "Al": 0.0, "Zr": 0.0}, "threshold_shift_V": 1.351, "largest_force_left_eV_per_angstrom": 0.272, "dopants": {"Al": {"effective_coordination_number": 3.84, "oxygen_bond_angstrom": 1.768, "share_of_its_oxygens_on_Si": 0.73, "share_of_its_oxygens_on_Hf": 0.32}, "Zr": {"effective_coordination_number": 5.53, "oxygen_bond_angstrom": 2.109, "share_of_its_oxygens_on_Si": 0.4, "share_of_its_oxygens_on_Hf": 0.7}}, "Si_O_Si_bridges": 36, "oxygens_on_one_Si": 24, "O_O_bonds": 0}, "structure_from_the_learned_potentials": {"cell_angstrom": [10.5, 10.5, 29.0], "elements": "O O O O O Si Si O Si Si Si Si O O O O O O Si O O O Si O Si Si O Si Si O O O O O O Si O O O O Si O O O O Si Si Si O O O Si Si Si O O O O O O O Si O O O Si O O Si Si O O Hf O O O Hf Hf O O O O Hf O O Hf O O Hf O Hf O O O Hf O O O O O Hf Hf O O O O O O O Hf O O O O O O O Hf Hf Hf Hf O O O O O Hf O O Hf Hf O O Hf Hf O O Hf Hf O Hf Hf O O O O O O Al Zr O O O O Al O Al O Zr Al O O Al O Al", "tags": "000111011101001011000011101100111010001100010100101011000010011110001111122112112121112111222211122221122222211211121122211122222212112112111221111111111111111111111", "positions_angstrom": [[0.65, 7.372, 8.798], [7.923, 1.244, 9.027], [8.606, 9.774, 6.014], [0.343, 10.107, 13.869], [0.714, 0.972, 11.494], [7.524, 6.951, 10.198], [7.054, 9.508, 6.457], [6.022, 7.379, 10.759], [7.842, 2.86, 9.378], [4.947, 6.62, 11.792], [3.577, 5.791, 7.389], [2.155, 8.643, 17.386], [9.646, 9.429, 8.322], [1.666, 3.479, 5.462], [8.814, 7.974, 10.293], [0.365, 2.667, 7.56], [0.04, 4.051, 15.638], [3.413, 3.195, 10.2], [6.63, 6.561, 7.192], [2.725, 1.775, 7.084], [2.504, 6.864, 6.79], [7.392, 6.573, 8.637], [0.018, 1.028, 12.91], [8.269, 8.612, 13.515], [8.436, 4.307, 11.763], [6.426, 0.661, 8.764], [5.563, 0.263, 10.076], [7.807, 10.226, 16.357], [10.016, 9.482, 6.754], [9.395, 3.806, 5.689], [8.856, 3.266, 10.583], [7.948, 5.673, 11.059], [5.366, 9.695, 12.596], [0.58, 0.2, 6.571], [8.928, 1.248, 13.011], [1.262, 1.297, 7.573], [8.175, 3.65, 8.002], [7.003, 2.709, 5.763], [6.354, 3.179, 9.899], [4.59, 5.129, 11.077], [0.353, 3.848, 6.413], [1.536, 0.612, 9.002], [5.041, 6.431, 7.481], [4.909, 1.772, 12.054], [3.737, 4.37, 6.643], [3.166, 4.729, 14.686], [5.783, 1.675, 6.072], [3.136, 2.977, 6.078], [6.762, 10.42, 15.108], [4.432, 2.27, 5.345], [3.145, 10.401, 11.098], [7.929, 3.869, 6.416], [3.042, 4.744, 10.266], [1.63, 0.04, 10.514], [6.676, 9.743, 8.03], [6.801, 7.912, 6.287], [5.627, 1.62, 7.707], [6.175, 0.134, 5.63], [3.473, 7.196, 12.141], [0.434, 5.36, 7.03], [0.163, 8.031, 6.337], [10.173, 8.463, 9.519], [0.729, 9.166, 10.546], [5.821, 6.64, 13.195], [1.371, 7.318, 18.012], [0.928, 6.899, 7.243], [2.892, 5.455, 8.82], [7.207, 5.324, 6.305], [4.737, 0.262, 11.493], [0.992, 2.86, 15.135], [1.823, 5.255, 11.136], [7.111, 3.777, 12.624], [0.178, 3.082, 18.149], [1.54, 0.209, 21.642], [10.285, 8.314, 23.652], [6.813, 6.595, 19.949], [6.756, 7.751, 18.031], [3.288, 1.626, 22.125], [3.26, 6.548, 20.039], [10.381, 4.31, 19.688], [6.789, 0.256, 23.597], [1.903, 5.357, 13.908], [10.286, 6.874, 22.129], [7.273, 2.602, 15.308], [8.2, 8.75, 16.794], [8.446, 5.112, 19.447], [5.036, 7.989, 21.838], [1.63, 4.461, 17.863], [3.487, 3.261, 17.489], [6.624, 4.13, 19.163], [5.037, 9.462, 23.227], [8.548, 5.461, 21.643], [3.287, 0.257, 23.598], [8.534, 7.987, 21.841], [6.379, 8.504, 13.879], [3.341, 1.169, 20.142], [9.633, 4.591, 12.785], [6.783, 8.315, 23.655], [5.036, 2.74, 21.835], [6.788, 5.505, 23.597], [5.037, 4.212, 23.226], [1.488, 5.742, 19.451], [0.666, 1.663, 16.176], [10.29, 5.506, 23.602], [3.287, 5.507, 23.6], [3.288, 8.317, 23.653], [8.548, 0.209, 21.643], [1.539, 5.459, 21.643], [10.289, 0.255, 23.6], [9.968, 5.623, 14.453], [10.243, 6.814, 19.878], [8.537, 2.738, 21.84], [5.087, 6.569, 17.929], [10.229, 1.573, 19.776], [1.939, 1.952, 18.224], [1.536, 7.987, 21.842], [8.5, 6.412, 17.933], [1.568, 0.435, 19.5], [3.285, 6.877, 22.127], [6.784, 6.876, 22.129], [1.537, 9.462, 23.228], [8.006, 5.476, 14.86], [6.831, 1.231, 20.001], [4.914, 1.745, 17.947], [5.042, 0.213, 21.642], [10.289, 3.065, 23.65], [8.537, 9.461, 23.227], [6.785, 3.066, 23.651], [1.54, 2.738, 21.838], [1.539, 4.211, 23.227], [9.861, 7.984, 18.065], [3.289, 3.065, 23.652], [5.623, 9.263, 18.567], [5.03, 5.457, 19.586], [6.786, 1.628, 22.127], [8.184, 8.767, 19.231], [5.914, 7.752, 15.802], [8.54, 4.211, 23.227], [5.058, 0.393, 19.441], [10.096, 7.451, 15.342], [8.6, 0.146, 19.548], [10.288, 1.624, 22.126], [5.038, 5.462, 21.641], [3.755, 4.015, 19.229], [3.528, 5.582, 15.999], [0.355, 7.172, 12.907], [5.371, 3.845, 16.597], [9.06, 0.396, 15.567], [0.28, 0.063, 15.617], [6.477, 4.359, 14.4], [2.579, 3.282, 15.403], [8.695, 3.459, 17.942], [7.667, 0.7, 17.66], [2.724, 9.585, 18.58], [1.882, 6.412, 12.415], [10.437, 9.668, 19.127], [4.396, 7.042, 16.358], [0.819, 2.218, 13.685], [6.754, 2.78, 17.505], [5.007, 3.155, 10.974], [3.24, 8.32, 16.302], [4.478, 4.349, 13.874], [7.878, 1.243, 14.375], [0.816, 9.382, 16.743], [9.99, 8.389, 13.812]]}, "structure_after_r2SCAN": {"cell_angstrom": [10.5, 10.5, 29.0], "elements": "O O O O O Si Si O Si Si Si Si O O O O O O Si O O O Si O Si Si O Si Si O O O O O O Si O O O O Si O O O O Si Si Si O O O Si Si Si O O O O O O O Si O O O Si O O Si Si O O Hf O O O Hf Hf O O O O Hf O O Hf O O Hf O Hf O O O Hf O O O O O Hf Hf O O O O O O O Hf O O O O O O O Hf Hf Hf Hf O O O O O Hf O O Hf Hf O O Hf Hf O O Hf Hf O Hf Hf O O O O O O Al Zr O O O O Al O Al O Zr Al O O Al O Al", "tags": "000111011101001011000011101100111010001100010100101011000010011110001111122112112121112111222211122221122222211211121122211122222212112112111221111111111111111111111", "positions_angstrom": [[0.65, 7.372, 8.798], [7.923, 1.244, 9.027], [8.606, 9.774, 6.014], [0.361, 10.418, 13.699], [0.772, 1.164, 11.359], [7.543, 6.947, 10.195], [7.054, 9.508, 6.457], [6.094, 7.52, 10.736], [7.854, 2.873, 9.38], [5.003, 6.797, 11.76], [3.577, 5.791, 7.389], [2.27, 9.29, 17.084], [9.646, 9.429, 8.322], [1.666, 3.479, 5.462], [8.873, 7.899, 10.301], [0.365, 2.667, 7.56], [0.169, 4.264, 15.535], [3.397, 3.31, 10.282], [6.63, 6.561, 7.192], [2.725, 1.775, 7.084], [2.504, 6.864, 6.79], [7.392, 6.573, 8.637], [0.066, 1.332, 12.751], [8.428, 8.925, 13.281], [8.501, 4.345, 11.78], [6.426, 0.661, 8.764], [5.521, 0.334, 10.05], [7.987, 11.003, 15.978], [10.016, 9.482, 6.754], [9.395, 3.806, 5.689], [8.882, 3.346, 10.559], [7.786, 5.654, 11.144], [5.337, 9.826, 12.516], [0.58, 0.2, 6.571], [9.016, 1.622, 12.771], [1.262, 1.297, 7.573], [8.175, 3.65, 8.002], [7.003, 2.709, 5.763], [6.386, 3.218, 9.954], [4.633, 5.3, 11.029], [0.353, 3.848, 6.413], [1.536, 0.612, 9.002], [5.041, 6.431, 7.481], [4.903, 1.875, 12.041], [3.737, 4.37, 6.643], [3.289, 5.162, 14.442], [5.783, 1.675, 6.072], [3.136, 2.977, 6.078], [6.989, 11.075, 14.686], [4.432, 2.27, 5.345], [3.123, 10.47, 11.106], [7.929, 3.869, 6.416], [3.072, 4.869, 10.296], [1.624, 0.093, 10.502], [6.676, 9.743, 8.03], [6.801, 7.912, 6.287], [5.627, 1.62, 7.707], [6.175, 0.134, 5.63], [3.532, 7.4, 12.061], [0.434, 5.36, 7.03], [0.163, 8.031, 6.337], [10.19, 8.472, 9.517], [0.716, 9.221, 10.563], [5.882, 6.907, 13.184], [1.548, 8.013, 17.828], [0.928, 6.899, 7.243], [2.892, 5.455, 8.82], [7.207, 5.324, 6.305], [4.695, 0.383, 11.45], [1.223, 3.15, 14.967], [1.854, 5.428, 11.13], [7.35, 3.67, 12.856], [0.298, 3.892, 17.8], [1.657, 0.961, 21.343], [10.402, 9.066, 23.353], [6.916, 7.367, 19.671], [6.871, 8.495, 17.721], [3.405, 2.377, 21.827], [3.403, 7.346, 19.774], [10.526, 5.062, 19.37], [6.906, 1.008, 23.298], [1.929, 5.695, 13.787], [10.403, 7.626, 21.83], [7.321, 3.166, 15.318], [8.353, 9.5, 16.44], [8.561, 5.847, 19.183], [5.153, 8.74, 21.54], [1.735, 5.275, 17.494], [3.601, 4.015, 17.275], [6.72, 4.866, 18.989], [5.154, 10.214, 22.928], [8.665, 6.212, 21.344], [3.404, 1.008, 23.3], [8.651, 8.738, 21.542], [6.574, 8.879, 13.704], [3.44, 1.865, 19.853], [9.727, 4.775, 12.71], [6.9, 9.066, 23.356], [5.154, 3.492, 21.536], [6.905, 6.257, 23.299], [5.154, 4.963, 22.927], [1.666, 6.454, 19.17], [1.201, 1.914, 15.992], [10.407, 6.257, 23.303], [3.404, 6.259, 23.301], [3.405, 9.068, 23.354], [8.665, 0.96, 21.344], [1.656, 6.211, 21.344], [10.406, 1.006, 23.301], [10.099, 5.931, 14.309], [10.363, 7.532, 19.604], [8.654, 3.489, 21.541], [5.192, 7.268, 17.649], [10.32, 2.284, 19.51], [2.034, 2.832, 18.071], [1.653, 8.739, 21.543], [8.577, 7.11, 17.651], [1.654, 1.196, 19.181], [3.402, 7.628, 21.829], [6.902, 7.628, 21.83], [1.654, 10.213, 22.929], [8.127, 5.907, 14.668], [6.936, 1.996, 19.669], [4.972, 2.499, 17.72], [5.159, 0.965, 21.343], [10.406, 3.816, 23.351], [8.654, 10.212, 22.929], [6.902, 3.818, 23.352], [1.657, 3.489, 21.54], [1.656, 4.962, 22.928], [9.985, 8.647, 17.749], [3.406, 3.817, 23.353], [5.709, 9.958, 18.322], [5.164, 6.21, 19.314], [6.903, 2.379, 21.828], [8.325, 9.471, 18.904], [6.06, 8.36, 15.61], [8.657, 4.963, 22.928], [5.158, 1.105, 19.159], [10.2, 7.755, 15.222], [8.725, 0.851, 19.226], [10.405, 2.376, 21.827], [5.155, 6.213, 21.342], [3.757, 4.857, 18.994], [3.723, 6.131, 15.657], [0.382, 7.419, 12.787], [5.572, 4.602, 16.409], [9.273, 1.263, 15.373], [0.362, 0.555, 15.37], [6.492, 4.89, 14.426], [2.748, 3.762, 15.232], [8.781, 4.179, 17.765], [7.731, 1.358, 17.376], [2.783, 10.392, 18.154], [1.91, 6.702, 12.27], [10.543, 10.431, 18.729], [4.507, 7.634, 16.072], [0.925, 2.506, 13.534], [6.901, 3.414, 17.384], [4.997, 3.24, 10.955], [3.348, 8.899, 16.008], [4.56, 4.661, 13.632], [7.821, 2.134, 13.927], [0.852, 9.79, 16.402], [10.097, 8.699, 13.693]]}, "run_times": ["melt and quench of 2 cells with the learned potential PET-MAD, 64 runs (165 atoms): 2,112 to 6,407 s each on 4 vCPUs (AMD EPYC, Intel Xeon).", "r²SCAN relaxation, 128 runs (165 atoms): 99 to 1,020 s each on 16 vCPUs (AMD EPYC, Intel Xeon).", "HSE06 single point, 3 runs (165 atoms): 383 to 416 s each on 16 vCPUs (AMD EPYC)."]}